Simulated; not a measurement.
{"title": "A matched pair for the selective deposition of Ru: Ru(C₆H₆)(chd), with no inhibitor, on oxidised TiN and on SiO₂", "precursor": "Ru(C₆H₆)(chd) [(benzene)(1,3-cyclohexadiene)ruthenium]", "co-reactant": "H₂ [hydrogen]", "series": ["Selective deposition: Ru(C₆H₆)(chd) [(benzene)(1,3-cyclohexadiene)ruthenium], with no inhibitor, on two surfaces. The first is each member in turn, and the second is amorphous SiO₂ with 4.1 OH per nm²", "Selective deposition: each precursor, with no inhibitor, on two surfaces. The first is TiN(111), with a full layer of O in the places of the next N, and H on one O in three, and the second is amorphous SiO₂ with 4.1 OH per nm²"], "method": "Plane-wave PAW DFT, on periodic slabs. Learned potentials quenched any glass and proposed the poses and paths, and r²SCAN+rVV10 refined the lowest, so it gives the structures, bond lengths and charges. The other functionals' energies are single points on those structures, with hybrids only where the slab has a gap. A lower pose or path may exist, and only a few sorts of first reaction were searched.", "known_errors": "Such calculations failed our test of whether they predict a measured selectivity. A kinetic rule, which we fixed beforehand, turned their energies into a call of growth on one surface, on the other, or with no selectivity. It was right for 22 of 50 published cases (44%), where always saying “no selectivity” is right for 25. Of the 25 selective cases it got 6 and had 3 backwards, and it called 9 of the other 25 selective. Where all the functionals agreed it was right for 19 of 38. On 24 further cases it got 11, as does that same guess. This tests the slabs, the energies and that rule together, and says nothing of any one energy's accuracy. The simpler comparisons of rates that are given here weren't tested themselves, and neither they nor the methods' agreement should be read as a forecast of whether or where a film grows. Each surface is one small, ideal patch, which is taken to stay as it is. A rate is that of the most reactive site that was found, however scarce, so a face with few such sites can seem as reactive as one with many. Steps, grain boundaries, dirt, later reactions, the precursor's decomposition in the gas and the growth of nuclei are left out, so a ratio of first steps' rates isn't a film's selectivity. This method's transition states missed our check against measurements: r²SCAN+rVV10 put 18 of 19, mostly of small molecules on silicon and metals, lower against the gas than experiments do, and was off by 0.38 eV on average (76% of their mean size, or 3.7 decades in a rate at 250 °C), and rev-vdW-DF2 by 0.30 eV (59%). A second check judged r²SCAN+rVV10's mean errors by pass marks that we fixed beforehand. Its measurements are mostly of small molecules, and its desorptions mostly of weakly bound ones, near 200 K. The 55 free-energy barriers to desorption from metals were 22% off, mostly too high, which passes, but is no better than guessing one value for all (rev-vdW-DF2 was 30% off, mostly too low, and misses). Without Au and Ag r²SCAN+rVV10's error is 32%, which would miss. The 31 on bare oxides and graphite were 18% off, which passes (rev-vdW-DF2 was 29% off, and misses). The 20 prefactors of desorption were 1.5 decades off, mostly too high, which only just passes, but is no better than guessing one value for all. The 16 free-energy barriers to a first reaction on metals were 26% off, mostly too low, which misses (rev-vdW-DF2 was 26% off, mostly too low, and misses). The 14 free-energy barriers to a layer's decomposition on metals were 51% off, mostly too high, which misses, and is no better than guessing one value for all (rev-vdW-DF2 was 50% off, and misses). The worst was four times too high, in a perfect layer that left its fragments no free site, and 3 more layers gave no value. The 10 chances that a precursor reacts at a collision were 4.2 decades off, too high in 8, which misses, and is no better than guessing one value for all (rev-vdW-DF2 was 4.0 decades off, too high in 8, and misses). About half of those references are our estimates from the dose that saturates a face, whereas the calculation is for its best site. The 12 chances that H₂ or CH₄ reacts at a collision with a metal were 1.6 decades off, too high in 12, which passes (rev-vdW-DF2 was 1.0 decades off, too high in 10, and passes). The 43 full layers' densities were 27% off, which misses. On metals the outcome was right for 42 of 43 molecules that react on heating, and 18 of 27 that leave whole, which misses. Another 5 of its slowest cases hadn't ended. No rate was checked for a precursor of Mo, Ru or Hf, on a native oxide, or for any precursor on a layer. Our oxidised TiN ends in a closed, ordered layer, in which each O is bonded to three Ti, with no terminal OH or open Ti. In r²SCAN+rVV10 at 250 °C, eight inhibitors reacted 3 to 26 decades more slowly on it than on our amorphous TiO₂, so a real, disordered oxide on TiN may be far more reactive. The SiO₂ slab isn't in its lowest form. The values here count from the slab as it was prepared, unless they say otherwise.", "definitions": "Energies are electronic ones, in eV, with no zero-point term. A binding energy, a top and a reaction energy count from the surface and the molecule apart, and are negative where they lie lower. A reaction's top is its highest saddle, or what stands in for one, and its products may lie higher still. Its barrier is that top above the whole molecule's bound state, as it's given. No barrier was searched between that state and the gas or a path's start, so the desorption barrier is taken as the binding's size. A reaction's values are those of the site where its path was followed, and its product may lie lower at another. A table of the fastest reaction's rates takes each method's own fastest at each temperature. A star marks what is bound to the surface, and ·H a molecule or ligand that has taken up a hydrogen.", "rates": {"about": "Rates are by transition-state theory, from each named method's energies on r²SCAN+rVV10's structures, with a value for each temperature. The spread is the range of the methods' logarithms. rev-vdW-DF2 and optB88-vdW are close kin, so their agreement shows little. Gases are ideal, with their translation, rigid rotation, symmetry number and spin. Calculated vibrations are r²SCAN+rVV10's harmonic ones, of the whole molecule and of the surface's light atoms that it engages. A small imaginary one counts as real, and any under 50 cm⁻¹ is raised to that. Estimated vibrations come from a rule of ours, which turns a gas's rigid motions into soft vibrations and is fitted to calculated ones, so their prefactors are only typical ones. On 919 calculated states, most of them outside that fit, it misses the free energy's thermal part by 12% on average (about 13-fold in a rate at 280 °C), and by far more with bulky ligands, so it's shifted to match a like calculated state where there is one. Where H₂ meets a precursor's fragment, the estimate for a top or an added product is instead the median of the like calculated ones, which misses those by 7% on average. Every site is taken to cover 0.2 nm², to match the calculated one, to ignore its neighbours and to trap each molecule that strikes it while it's empty. Desorption follows from that by detailed balance. “At once” marks a constant over kT/h, about 10¹³ s⁻¹, where this theory fails and no spread is given. A reaction's rate is how fast an unreacted site is converted for good, if that were its only reaction. A product can fall back until its by-product leaves, or until a further step uses it up, which is assumed to take a second. Only the time that a site spends unreacted is counted, so a rate can exceed that step's. The rate includes the wait for a molecule, so it can't exceed the collisions, and methods that all reach that limit may still differ on the barrier. Tunnelling, other conformers and a weakly bound molecule's free gliding are left out, so the spread isn't the whole error. These are single steps on an ideal face, and not rates of growth.", "celsius": [150, 250, 350], "pressures_Pa": {"precursor": 10, "co-reactant": 100}}, "surfaces": {"oxidised TiN": {"is": "TiN(111), with a full layer of O in the places of the next N, and H on one O in three", "note": "The full, ordered layer is an idealised ending.", "work_function_eV": {"r²SCAN+rVV10": 3.53}}, "SiO₂": {"is": "amorphous SiO₂ with 4.1 OH per nm²", "note": "This is one patch of 1.5 nm² of one glass, whose sites differ from each other and from other patches'. It has strained small rings, and hollows about 5 Å deep.", "slab's_band_edges_from_the_vacuum_eV": {"r²SCAN+rVV10": {"highest_filled": -8.15, "lowest_empty": -1.93}, "HSE06-D3(BJ)": {"highest_filled": -9.09, "lowest_empty": -1.75}}}}, "precursor_on_the_clean_surfaces": {"oxidised TiN": {"cell": "0.93 nm², 112 atoms before the gas, 3×3 k-points and 540 eV", "whole_molecule": {"held_by": "no bond or hydrogen bond, going by distances", "shortest_distances_Å": {"its Ru to the face's H": 2.71}, "bader_charge_of_the_bound_molecule_e": 0.04, "binding_energy_eV": {"r²SCAN+rVV10": -0.96, "rev-vdW-DF2": -0.82, "optB88-vdW": -1.05, "spread": "0.23 eV (24%)"}, "vibrations": "calculated", "desorption": {"log10_prefactor_per_second_at_250_C": 17.5, "log10_rate_constant_per_second": {"r²SCAN+rVV10": [7.5, 9.4, 10.7], "rev-vdW-DF2": [9.2, 10.8, 11.8], "optB88-vdW": [6.5, 8.6, 10.0], "spread": [2.7, 2.2, 1.8]}}}, "fastest_reaction_by_r²SCAN+rVV10_at_250_C": {"equation": "O–H* + Ru(C₆H₆)(chd) → O–Ru(C₆H₆)(chd·H)*", "doubts": ["Some of these results are doubtful; see the notes after them."], "sort": "addition of the face's O–H to its chd ligand and its Ru", "lengths_at_its_top_Å": {"O–H, parting": 0.99, "H–C, forming": 2.37, "Ru–O, forming": 4.28}, "bader_charge_of_the_gas's_atoms_at_its_end_e": 0.64, "barrier_eV": {"r²SCAN+rVV10": 1.6, "rev-vdW-DF2": 1.53, "optB88-vdW": 1.43, "spread": "0.17 eV (11%)"}, "vibrations": "calculated", "log10_prefactor_per_second_at_250_C": 13.3, "notes_on_the_results": {"doubts": ["By r²SCAN+rVV10 at 250 °C its product mostly falls back, so its rate rests on the assumed further step, and would be higher if that is quicker.", "Another proposed path, which might be lower, came to nothing in DFT.", "Its saddle is very loose, or another motion's.", "Its reaction energy is that of a lower form of the product, to which no way was calculated."]}}, "other_reactions": [{"equation": "O–H* + Ru(C₆H₆)(chd) → O–Ru(chd)(C₆H₆·H)*", "notes_on_the_results": {"doubts": ["At 250 °C its product mostly falls back."]}}, {"equation": "Ru(C₆H₆)(chd) → Ru(C₆H₆)* + chd", "doubts": ["Some of these results are doubtful; see the notes after them."], "r²SCAN+rVV10": {"reaction_energy_with_the_by_product_in_the_gas_eV": 1.44}, "notes_on_the_results": {"doubts": ["On its path the molecule comes near its periodic image, so the values include that contact."]}}, {"equation": "Ru(C₆H₆)(chd) → C₁₂H₁₃Ru* + H*, by C–H scission", "doubts": ["Some of these results are doubtful; see the notes after them."], "notes_on_the_results": {"doubts": ["At 250 °C its product mostly falls back.", "A stretch of its way has no located saddle, and a higher one may lie there."]}}]}, "SiO₂": {"cell": "1.45 nm², 101 atoms before the gas, 1×1 k-points and 540 eV", "whole_molecule": {"held_by": "no bond or hydrogen bond, going by distances", "shortest_distances_Å": {"its C to the face's H": 2.11}, "bader_charge_of_the_bound_molecule_e": 0.08, "binding_energy_eV": {"r²SCAN+rVV10": -1.08, "rev-vdW-DF2": -0.96, "optB88-vdW": -1.28, "HSE06-D3(BJ)": -1.19, "ωB97M-V": -1.16, "spread": "0.32 eV (30%)"}, "vibrations": "calculated", "desorption": {"log10_prefactor_per_second_at_250_C": 17.9, "log10_rate_constant_per_second": {"r²SCAN+rVV10": [6.6, 8.8, 10.2], "rev-vdW-DF2": [8.0, 9.9, 11.2], "optB88-vdW": [4.2, 6.8, 8.6], "HSE06-D3(BJ)": [5.3, 7.7, 9.3], "ωB97M-V": [5.6, 8.0, 9.6], "spread": [3.8, 3.1, 2.6]}}}, "fastest_reaction_by_r²SCAN+rVV10_at_250_C": {"equation": "O–H* + Ru(C₆H₆)(chd) → O–Ru(C₆H₆)(chd·H)*", "doubts": ["Its top is the highest structure on the lowest way through all that DFT's search calculated, and may be no true saddle.", "Some of these results are doubtful; see the notes after them."], "sort": "addition of the face's O–H to its chd ligand and its Ru", "lengths_at_its_top_Å": {"O–H, parting": 1.34, "H–C, forming": 1.45, "Ru–O, forming": 3.23}, "bader_charge_of_the_gas's_atoms_at_its_end_e": 0.79, "barrier_eV": {"r²SCAN+rVV10": 0.31, "rev-vdW-DF2": 0.26, "optB88-vdW": 0.26, "HSE06-D3(BJ)": 0.36, "ωB97M-V": 0.37, "spread": "0.11 eV (35%)"}, "vibrations": "calculated", "log10_prefactor_per_second_at_250_C": 12.4, "notes_on_the_results": {"doubts": ["An approximate top stands in for its transition state, so its rate is rough. By r²SCAN+rVV10 at 250 °C its product mostly falls back, so its rate rests on the assumed further step, and would be higher if that is quicker."]}}, "other_reactions": [{"equation": "O–H* + Ru(C₆H₆)(chd) → O–Ru(chd)(C₆H₆·H)*", "doubts": ["Some of these results are doubtful; see the notes after them."], "notes_on_the_results": {"doubts": ["At 250 °C its product mostly falls back.", "Another proposed path, which might be lower, came to nothing in DFT.", "A path with a saddle 0.33 eV lower was passed over, for its poorer product or its other stages.", "Its reaction energy is that of a lower form of the product, to which no way was calculated."]}}, {"equation": "Ru(C₆H₆)(chd) → Ru(C₆H₆)* + chd, with further changes of bonds", "doubts": ["Its rate, and any one energy for its whole equation, let the by-product leave as the product takes its settled form, which has more bonds to the face. No barrier to that was searched for, so the rate is an upper limit."], "r²SCAN+rVV10": {"reaction_energy_with_the_by_product_in_the_gas_eV": 1.05}, "notes_on_the_results": {"doubts": ["Bonds other than its own changed too, and the energies include that."]}}]}}, "co_reactant_on_the_clean_surface": {"oxidised TiN": {"cell": "0.93 nm², 112 atoms before the gas, 3×3 k-points and 540 eV", "whole_molecule": {"held_by": "no bond or hydrogen bond, going by distances", "shortest_distances_Å": {"its H to the face's H": 2.23}, "bader_charge_of_the_bound_molecule_e": 0.0, "binding_energy_eV": {"r²SCAN+rVV10": -0.08, "rev-vdW-DF2": -0.08, "optB88-vdW": -0.1, "spread": "0.02 eV"}, "vibrations": "calculated", "desorption": {"log10_prefactor_per_second_at_250_C": 12.7, "log10_rate_constant_per_second": {"r²SCAN+rVV10": [12.8, 12.8, 12.8], "rev-vdW-DF2": [12.8, 12.8, 12.8], "optB88-vdW": [12.6, 12.6, 12.6], "spread": [0.2, 0.2, 0.2]}}}, "fastest_reaction_by_r²SCAN+rVV10_at_250_C": {"equation": "OH* + H₂ → H* + H₂O", "sort": "condensation of its H–H with the face's O–H group", "lengths_at_its_top_Å": {"H–H, parting": 1.14, "H–O, forming": 1.04, "Ti–H, forming": 1.76}, "barrier_eV": {"r²SCAN+rVV10": 2.64, "rev-vdW-DF2": 2.62, "optB88-vdW": 2.71, "spread": "0.09 eV (3%)"}, "top_eV": {"r²SCAN+rVV10": 2.56, "rev-vdW-DF2": 2.54, "optB88-vdW": 2.6, "spread": "0.06 eV (2%)"}, "reaction_energy_with_the_by_product_in_the_gas_eV": {"r²SCAN+rVV10": 1.66, "rev-vdW-DF2": 1.53, "optB88-vdW": 1.62, "spread": "0.13 eV (8%)"}, "desorption_barrier_of_the_by_product_eV": {"r²SCAN+rVV10": 0.65, "rev-vdW-DF2": 0.59, "optB88-vdW": 0.62, "spread": "0.06 eV (9%)"}, "vibrations": "calculated", "log10_prefactor_per_second_at_250_C": 10.5}, "log10_rate_of_the_fastest_reaction_per_site_per_second": {"r²SCAN+rVV10": [-27.7, -21.6, -17.6], "rev-vdW-DF2": [-27.4, -21.4, -17.4], "optB88-vdW": [-28.1, -22.0, -17.9], "spread": [0.7, 0.6, 0.5]}, "other_reactions": [{"equation": "H₂ → H* + H*", "r²SCAN+rVV10": {"top_eV": 2.7, "reaction_energy_eV": 1.2}}]}}, "comparison": {"about": "These are calculated steps on ideal slabs, and no forecast of whether or where a film grows, even where the methods agree. A rule that we built on such steps called 22 of 50 published cases of selective deposition rightly (44%), where always saying “no selectivity” gets 25. What follows comes from the same states as the rates above. The precursor's uptake is how often an empty site gains it for at least a second. Where the bound molecule stays that long, every collision is assumed to count, less any that a calculated saddle before that state turns back. Otherwise it's the collisions times the chance of its likeliest reaction that leaves its central atom there. It has a range where a product can fall back or carry that atom off, or where the whole molecule, if it ignored its neighbours, would fill most sites but leaves within a second, as the further step that uses that state up takes a second or no time. Where r²SCAN+rVV10 has a by-product leave within that second, its calculated exit is the further step, and gives no range.", "log10_of_the_precursor's_uptake_on_oxidised TiN_over_that_on_SiO₂": {"r²SCAN+rVV10": ["-13.5 to -9.3", "-14.4 to -4.2", "-15.0 to -1.1"], "rev-vdW-DF2": ["-16.6 to -7.8", "-16.9 to -3.5", "-16.9 to -0.5"], "optB88-vdW": ["-11.3 to -8.8", "-12.7 to -4.3", "-13.6 to -1.2"], "spread": [5.3, 4.2, 3.3]}, "at_250_C": "By r²SCAN+rVV10, on oxidised TiN the precursor is taken up by reacting (O–H* + Ru(C₆H₆)(chd) → O–Ru(C₆H₆)(chd·H)*), at under 10^-10 s⁻¹, or at about 10^-7 s⁻¹ if that product, which can fall back, is used up at once. On oxidised TiN that reaction may have an easier way than the one that is given, so the rate may be too low. On SiO₂ the precursor is taken up by reacting (O–H* + Ru(C₆H₆)(chd) → O–Ru(C₆H₆)(chd·H)*), at very roughly 10^-3 s⁻¹, or at very roughly 10^4 s⁻¹ if that product, which can fall back, is used up at once. On SiO₂ the top is approximate, so the rate is rough. On SiO₂ that reaction may have an easier way than the one that is given, so the rate may be too low. Its calculated uptake is at least tenfold faster on SiO₂ by all 3 methods."}, "run_times": {"about": "Measured hours of all the calculations that this pair draws on, most of which other records share. A card is a GPU.", "programs": ["dft", "dft", "PET-MAD-S 1.6.0", "dft-python", "simple-dftd3 1.7"], "r²SCAN+rVV10": {"core_hours": 2453.88, "card_hours": 0.15}, "rev-vdW-DF2": {"core_hours": 92.51}, "optB88-vdW": {"core_hours": 84.73}, "HSE06-D3(BJ)": {"core_hours": 22.27, "card_hours": 0.12}, "ωB97M-V": {"core_hours": 101.59, "card_hours": 0.22}, "searches, and other runs": {"core_hours": 474.47, "card_hours": 0.3}}}